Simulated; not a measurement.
{"formula": "Tl12O5Se", "space_group": "C2/m", "property": "electric field gradients and quadrupole couplings", "method": {"name": "r²SCAN+rVV10", "program": "dft", "known_error": "In our tests on 74 crystals, 83 quadrupole couplings of various elements lay typically 10% from the measured ones, and within 25% four times in five, though small ones can be far off."}, "notes": ["The gradients are for atoms at rest. Vzz is the tensor's principal value of largest size. A coupling is the size of eQVzz/h, for the isotope's tabulated quadrupole moment Q (Stone, IAEA, INDC(NDS)-0833, 2021). A site's number counts its element's sites in the structure's order.", "Spin–orbit coupling is left out, which can move the gradients at and beside Tl. In our tests it moved some heavy elements' by next to nothing, and Bi's in Bi₂Se₃ by over half.", "We haven't compared a gradient at Tl1, Tl2, Tl3 and Tl4 with measurement, so the known error doesn't cover it.", "The remaining notes are on the crystal's structure and ground state.", "Without spin–orbit coupling, a narrow gap in r²SCAN+rVV10 of a compound of Sb, Te, Hg or Tl can be too wide as well as too narrow."], "values": {"sites": {"Tl1": {"Vzz_1e21_V_per_m2": -15.3, "asymmetry": 0.34}, "Tl2": {"Vzz_1e21_V_per_m2": -14.7, "asymmetry": 0.21}, "Tl3": {"Vzz_1e21_V_per_m2": -10.6, "asymmetry": 0.29}, "Tl4": {"Vzz_1e21_V_per_m2": -14.9, "asymmetry": 0.34}, "O1": {"Vzz_1e21_V_per_m2": -2.59, "asymmetry": 0.1, "Vzz_axis": "at 54° to its shortest bond (to Tl)", "isotope": "17O", "quadrupole_coupling_size_MHz": 1.6, "highest_NQR_line_MHz": 0.479}, "O2": {"Vzz_1e21_V_per_m2": -2.51, "asymmetry": 0.09, "Vzz_axis": "at 55° to its shortest bond (to Tl)", "isotope": "17O", "quadrupole_coupling_size_MHz": 1.55, "highest_NQR_line_MHz": 0.466}, "O3": {"Vzz_1e21_V_per_m2": 0.139, "asymmetry": 0.75, "Vzz_axis": "at 49° to its shortest bond (to Tl)", "isotope": "17O", "quadrupole_coupling_size_MHz": 0.086, "highest_NQR_line_MHz": 0.024}, "Se": {"Vzz_1e21_V_per_m2": 1.08, "asymmetry": 0.09}}}, "structure": {"cell": {"a": 6.287, "b": 10.891, "c": 12.846, "beta": 99.4}, "sites": [["Tl", "4i", 0.1538, 0, 0.6276], ["Tl", "4i", 0.3735, 0, 0.1178], ["Tl", "8j", 0.129, 0.1664, 0.8863], ["Tl", "8j", 0.2373, 0.3054, 0.6276], ["O", "2a", 0, 0, 0], ["O", "4g", 0, 0.3398, 0], ["O", "4h", 0, 0.1659, 0.5], ["Se", "2d", 0, 0.5, 0.5]], "relaxed_in": "r²SCAN+rVV10", "starting_structure": "a calculated one from the Alexandria database"}, "ground_state": {"method": "r²SCAN+rVV10", "program": "dft", "energy_above_hull_meV_per_atom": 27, "magnetic_order": "none"}, "notes_on_the_results": {"notes": ["By Löwdin's projections, O1's p orbital along the axis of Vzz holds 1.66 electrons, and the two across it 1.61 each on average; O2's p orbital along the axis of Vzz holds 1.66 electrons, and the two across it 1.61 each on average; O3's p orbital along the axis of Vzz holds 1.61 electrons, and the two across it 1.64 each on average. These counts move charge from anions to cations, so they compare only between sites with like neighbours, and to about 0.03 electron. In our tests an imbalance of under 0.2 electron followed the gradient poorly."]}, "run_times": {"this_property": ["r²SCAN+rVV10 single point with electric field gradients (18 atoms, 108 k-points): 23 s on 16 vCPUs (Intel Xeon).", "r²SCAN+rVV10 single point (18 atoms, 108 k-points): 27 s on 16 vCPUs (Intel Xeon).", "Together these used 13 vCPU-minutes."]}}